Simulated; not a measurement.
{"formula": "Zr2Rh2Ga3", "space_group": "C2/m", "property": "relaxed structure and formation energy", "method": {"name": "r²SCAN", "program": "dft", "known_error": "On alloys and other crystals with few anions or none in our tests, it missed measured formation enthalpies by 0.05 eV per atom and volumes by 1.5% on average. Its competing phases and elements may have used any of our builds. Put on one zero, their energies agreed within 0.13 meV per atom in nine of ten, but about one magnetic run in fifty ended in another state."}, "notes": ["A learned potential took the relaxation's first steps, and DFT finished it. No distortion of lower symmetry was looked for, except any that an order of spins or orbitals brings, so the crystal may be unstable against one.", "The hull is built from a list of measured and predicted phases of these elements, in the same method. Most of those were relaxed by a learned potential and then loosely by DFT, which in a few left the potential's cell as it was.", "In our tests the cohesive energies of 22 transition metals missed by 0.4 eV per atom on average, and a compound carries its elements' errors in proportion.", "The states at the Fermi level are averaged over about 0.1 eV.", "A label such as Ga1 counts that element's sites, in the structure's order.", "The formation energy is relative to ω-Zr (lower in r²SCAN than its usual form), fcc Rh and α-Ga.", "Our list of phases has no other structure of this formula, so none was compared."], "structure": {"cell": {"a": 9.529, "b": 4.187, "c": 6.335, "beta": 111.83}, "sites": [["Zr", "4i", 0.3482, 0, 0.225], ["Rh", "4i", 0.358, 0, 0.7944], ["Ga", "2a", 0, 0, 0], ["Ga", "4i", 0.1154, 0, 0.4449]], "relaxed_in": "r²SCAN", "before_relaxation": {"source": "a calculated one from the Alexandria database", "space_group": "C2/m", "cell": {"a": 9.578, "b": 4.229, "c": 6.369, "beta": 111.59}, "sites": [["Zr", "4i", 0.3475, 0, 0.2252], ["Rh", "4i", 0.3586, 0, 0.7944], ["Ga", "2a", 0, 0, 0], ["Ga", "4i", 0.1156, 0, 0.4456]]}}, "values": {"formation_energy_eV_per_atom": -0.795, "energy_above_hull_meV_per_atom": 50, "cohesive_energy_eV_per_atom": 5.19, "band_gap_eV": 0.0, "states_at_fermi_level_per_eV_per_atom": 0.47, "unenhanced_sommerfeld_coefficient_mJ_per_K2_per_mol_of_atoms": 1.11, "density_g_per_cm3": 8.46, "volume_Å3_per_atom": 16.76, "magnetic_order": "none", "dimensions_of_bonding": 3, "is_polar": false, "nearest_neighbours_Å": {"Rh–Ga": 2.54, "Zr–Rh": 2.76}, "neighbours": {"Zr": "4 Rh (1 at 2.76, 2 at 2.84 and 1 at 2.85 Å), 8 Ga at 2.89 to 3.19 Å and 3 Zr (2 at 3.47 and 1 at 3.61 Å) [1 more Rh at 3.57 Å]", "Rh": "5 Ga (1 at 2.54, 2 at 2.57 and 2 at 2.65 Å), 4 Zr (1 at 2.76, 2 at 2.84 and 1 at 2.85 Å) and 1 Rh at 2.98 Å", "Ga1": "4 Rh at 2.57 Å, 2 Ga at 2.62 Å and 6 Zr (2 at 3.09 and 4 at 3.17 Å)", "Ga2": "3 Rh (1 at 2.54 and 2 at 2.65 Å), 2 Ga at 2.54 and 2.62 Å and 5 Zr (2 at 2.89, 1 at 3.03 and 2 at 3.19 Å) [2 more Ga at 3.18 Å]"}, "lowest_mixture_of_other_formulas": [{"formula": "ZrRhGa2", "space_group": "I4mm", "share_of_atoms": 0.571, "formation_energy_eV_per_atom": -0.803, "structure_is_by_analogy": true}, {"formula": "ZrRhGa", "space_group": "P-62m", "share_of_atoms": 0.429, "formation_energy_eV_per_atom": -0.9, "structure_is_from": "the Materials Project"}], "energy_above_that_mixture_meV_per_atom": 50}, "notes_on_the_results": {"notes": ["No lower state came from starting with parallel or opposed spins."]}, "run_times": {"relaxation_and_ground_state": ["The learned potential PET-MAD, first guess at the structure, which DFT may not use (7 atoms): 21 s on 4 vCPUs (Intel Xeon).", "r²SCAN single point, 6 runs (7 atoms): from 11 s (72 k-points, spin-polarised) to 27 s (288 k-points, spin-polarised, light settings) on 4 vCPUs (AMD EPYC), summing to 1.7 min.", "r²SCAN single point, 5 runs: from 9 s (7 atoms, 800 k-points) to 16 s (14 atoms, 144 k-points, spin-polarised, light settings) on 16 vCPUs (AMD EPYC), summing to 63 s.", "r²SCAN relaxation, 2 runs (7 atoms): 11 s (324 k-points, 7 steps) and 14 s (800 k-points, 4 steps) on 16 vCPUs (AMD EPYC).", "r²SCAN single point with band energies (7 atoms, 450 k-points, bands at 488 k-points): 11 s on 16 vCPUs (AMD EPYC).", "Together these used 35 vCPU-minutes."]}}